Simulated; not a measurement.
{"formula": "Ag3CuS2", "space_group": "I4_1/amd", "property": "relaxed structure and ground state", "method": {"name": "B3LYP", "program": "dft", "in_general": "The crystal is relaxed with density functional theory in a plane-wave PAW code, using B3LYP, a hybrid functional that was fitted to molecules, with a fifth of exact exchange, with spin. DFT starts from a learned potential's guess (PET-MAD or PET-OMat) where that lies near the starting structure, and from the starting structure too where the guess goes far. A few collinear magnetic orders are tried wherever a moment survives, and the relaxation keeps the starting symmetry unless such an order lowers it. All this is at 0 K, for perfectly ordered crystals, without zero-point energy, spin–orbit coupling, a Hubbard U or long-range dispersion forces. Here r²SCAN relaxes each crystal first and searches its magnetic orders. B3LYP then relaxes it again on a coarser k-mesh, and its energy is corrected to the usual mesh by the change that r²SCAN shows between the two. In HSE06, where we tested it, that leaves an error of about 2 meV per atom in an insulator, and up to 20 in a metal. Where both functionals give a crystal no moments and a gap of over 0.15 eV, and r²SCAN shows that the coarser mesh displaces its structure, that is corrected in the same way."}, "structure": {"origin_choice": 2, "cell": {"a": 9.747, "c": 11.202}, "sites": [["Ag", "8c", 0, 0, 0], ["Ag", "16g", 0.3093, 0.5593, 0.875], ["Cu", "8e", 0, 0.25, 0.2117], ["S", "16h", 0, 0.0272, 0.2176]], "relaxed_in": "B3LYP", "starting_structure": "a measured one from the Crystallography Open Database", "before_relaxation": {"space_group": "I4_1/amd", "origin_choice": 2, "cell": {"a": 8.671, "c": 11.757}, "sites": [["Ag", "8c", 0, 0, 0], ["Ag", "16g", 0.3119, 0.5619, 0.875], ["Cu", "8e", 0, 0.25, 0.2153], ["S", "16h", 0, 0.001, 0.2125]]}}, "values": {"volume_Å3_per_atom": 22.17, "density_g_per_cm3": 5.63, "formation_energy_eV_per_atom": -0.193, "band_gap_eV": 1.37, "least_direct_gap_eV": 1.37, "magnetic_order": "none"}, "measured": ["Measured at an unlisted temperature: a = 8.671 Å and c = 11.757 Å (Baker et al., Australian Journal of Chemistry, 1992; COD 9012598). The relaxed volume is 20.4% larger. In the measured cell, the relaxed fractional coordinates put every atom within 0.24 Å of its measured place. One Ag atom's 6 nearest S in the measured crystal lie at a mean of 2.90 Å, and in the relaxed one the same atoms lie at a mean of 3.25 Å. One Ag atom's 4 nearest Ag in the measured crystal lie at a mean of 3.13 Å, and in the relaxed one the same atoms lie at a mean of 3.20 Å. Either the calculation or the measurement may be at fault, since published coordinates are often much less sure than the cell."], "notes_on_the_results": {"notes": ["Relaxed Ag₃CuS₂: space group I4_1/amd, 24 atoms in the primitive cell, 22.17 Å³ per atom, 5.63 g/cm³", "Neighbours: Ag1 has 2 S at 2.45 Å (180° apart) [4 more S at 3.66 Å]. Ag2 has 4 S (2 at 2.58 and 2 at 3.20 Å, the nearest two 130° apart), 2 Ag at 3.03 Å and 2 Cu at 3.20 Å. Cu has 2 S at 2.17 Å (176° apart) and 4 Ag at 3.20 Å. S has 1 Cu at 2.17 Å and 5 Ag (1 at 2.45, 2 at 2.58 and 2 at 3.20 Å). The shortest Cu–Cu distance is 3.66 Å.", "Formation energy: −0.193 eV per atom, from fcc Ag (space group Fm-3m), fcc Cu (space group Fm-3m) and orthorhombic S₈ (space group Fddd).", "Magnetism: no moments. No lower state with moments came from a search in r²SCAN, or from a start with high spins in B3LYP.", "r²SCAN had relaxed the crystal to 18.32 Å³ per atom.", "Band gap (B3LYP): 1.37 eV, direct, at Γ. On this structure r²SCAN's gap is 0.52 eV, and direct."]}, "run_times": {"this_calculation": ["r²SCAN single point, 4 runs (24 atoms): from 8 s (16 k-points) to 37 s (128 k-points) on 4 vCPUs (AMD EPYC), summing to 96 s.", "r²SCAN single point (24 atoms, 128 k-points): 9 s on 16 vCPUs (AMD EPYC).", "r²SCAN relaxation (24 atoms, 75 k-points, 7 steps): 22 s on 16 vCPUs (AMD EPYC).", "B3LYP single point, 2 runs (24 atoms, 3×3×3 k-mesh): 26 s and 77 s (spin-polarised) on 32 vCPUs.", "B3LYP single point (24 atoms, 3×3×3 k-mesh): 31 s on 16 vCPUs (AMD EPYC).", "B3LYP single point, 2 runs (24 atoms, 3×3×3 k-mesh): 2.7 min and 5.7 min (spin-polarised) on 32 vCPUs (Intel Xeon).", "PBEsol+U single point (24 atoms, 2×2×2 k-mesh, spin-polarised): 7 s on 4 vCPUs (AMD EPYC).", "B3LYP relaxation (24 atoms, 3×3×3 k-mesh, 12 steps): 2.4 min on 32 vCPUs (AMD EPYC).", "B3LYP relaxation (24 atoms, 16 k-points, 2 steps): 96 s on 16 vCPUs (Intel Xeon).", "r²SCAN single point with band energies (24 atoms, 75 k-points, bands at 34 k-points): 11 s on 16 vCPUs (AMD EPYC).", "r²SCAN single point with band energies (24 atoms, 75 k-points, bands at 3 k-points): 15 s on 4 vCPUs (AMD EPYC).", "Together these used 7.5 vCPU-hours."]}}